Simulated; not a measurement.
{"fragment": "Ru(PF3)5", "formula": "RuP5F15", "face": "Ru(0001)", "about": "Part of a network of reactions for the thermal atomic layer deposition of Ru on itself. The slab was cut from the crystal at rev-vdW-DF2's lattice (a = 2.711, c = 4.276 Å), and is 6.4 Å thick, with its lowest 50% of atoms held. In rev-vdW-DF2's tests of this slab with Cl, CO and an adatom, a finer k-mesh than the energies' moved an energy of adsorption by up to 0.01 eV (0.5%), a wider cell (where the site was the same) by 0.01 eV (0.6%), and more held layers by 0.07 eV (3.3%), where the percentages are of those energies' mean size.", "method": "Plane-wave PAW DFT. rev-vdW-DF2 made the structures and vibrations, from starts that learned potentials proposed, and r²SCAN+rVV10, optB88-vdW and RPBE are single points on those structures. optB88-vdW is close kin to rev-vdW-DF2, so their agreement shows little, and RPBE has no dispersion, so it binds large fragments too weakly. A star marks what is adsorbed. Each fragment is alone in its cell on a clean face, where a film that grows is crowded and rough. Energies are electronic, with no zero-point energy unless they say so. The slab is Ru100, with its lowest 50 atoms held, in a cell of 1.59 nm² by 27.5 Å, with a dipole correction. Its k-mesh is 2×2 shifted for structures and 3×3 shifted for energies, which are extrapolated from a Gaussian smearing of 0.2 eV. Each energy had a search for lower electronic states. rev-vdW-DF2's also tested for a magnet, and the other methods have spin only where it found one. Free molecules and solids were relaxed in rev-vdW-DF2 too, in cells and meshes of their own, and each method has one cutoff for them and the slab. Atoms count as bonded within 1.22 times the sum of their covalent radii plus 0.1 Å, and hollows of different stacking aren't told apart. Wavenumbers are with the slab held still, so by the reduced mass the stretch of a bond to one of its atoms is too low, by up to about half where that atom is much the lighter.", "search": "The learned potential PET-MAD relaxed 112 starts, which were made by bringing the free molecule down onto the face, so a form that lies behind a barrier isn't among them. It then tried 96 changes to the lowest. Another learned potential relaxed 144 more starts. DFT relaxed 4 of the proposed structures. Its metal stayed off the slab. ", "known_errors": ["Against 9 binding energies of H, O and small molecules on Ru, Rh and Ir, derived from measurements, the mean absolute error was 0.33 eV (29% of the mean size) in rev-vdW-DF2, 0.49 (43%) in r²SCAN+rVV10, 0.33 (29%) in optB88-vdW and 0.29 (25%) in RPBE. In rev-vdW-DF2, all of them were too strong. RPBE's error is mostly that of NH₃ and two alkanes, which it binds too weakly or not at all. In rev-vdW-DF2, 7 differences between them of over 0.2 eV (0.61 on average) were 25% off, and 100% had the right sign. So rev-vdW-DF2 missed our pass mark (0.2 eV and 25%, with differences under 50% off and 85% right in sign). Trends between faces are barely tested. No measured case had a halogen, a precursor or a large ligand, or was on Mo or a compound.", "In all 26 whole reactions that were checked against tabulated enthalpies (of metal halides, carbonyls and RuO₄), all four methods put the way from the gaseous precursor to the film too far uphill, by a mean 1.6 to 1.9 eV a molecule (47% to 57% of the mean size). Their spread doesn't show this error, and how it's shared among the steps is unknown.", "A random 75 early fragments were searched again, about three times as hard and from another seed. In rev-vdW-DF2 that found a state over 0.1 eV lower (3% of a mean formation energy) in 6 of them, by at most 0.8 eV. The larger ones among them had had about 50 to 65 starts on PET-MAD, where later ones have 112."], "adsorption_energy_eV": {"reaction": "Ru(PF3)5(g) → Ru(PF3)5*", "rev-vdW-DF2": -0.51, "r²SCAN+rVV10": -0.79, "optB88-vdW": -0.74, "RPBE": 0.42, "range": "1.21 eV, 197% of their mean size (0.28 eV without RPBE)", "signs": "differ, but only by RPBE's"}, "formation_energy_eV": {"reaction": "Ru(solid) + 15 HF(g) + 5 PH3(g) → Ru(PF3)5* + 15 H2(g)", "rev-vdW-DF2": -9.81, "r²SCAN+rVV10": -11.29, "optB88-vdW": -10.76, "RPBE": -6.25, "range": "5.04 eV, 53% of their mean size (1.48 eV without RPBE)", "signs": "agree"}, "desorption": {"about": "Whole, by detailed balance with an ideal gas, assuming that every collision sticks with no barrier, on 15 sites a nm². It may react sooner. The adsorbate's atoms vibrate harmonically on a rigid slab, with imaginary modes and those under 50 cm⁻¹ raised to that, which understates the entropy of what is loosely bound.", "°C": [200, 300, 400], "rev-vdW-DF2_zero_point_change_on_adsorbing_eV": 0.01, "free_energy_of_adsorption_at_10_Pa_eV": {"r²SCAN+rVV10": [0.6, 0.88, 1.15], "optB88-vdW": [0.65, 0.92, 1.2]}, "log10_rate_constant_per_s": {"r²SCAN+rVV10": [10.0, 11.2, 12.1], "optB88-vdW": [10.5, 11.6, 12.4], "range": [0.5, 0.4, 0.3]}, "unbound_at_this_structure_or_too_weakly_bound_for_a_rate_in": ["rev-vdW-DF2", "RPBE"]}, "in_rev-vdW-DF2": {"bonded": "no bond to the slab", "bonds_to_the_slab_Å": "none, and the nearest contact is 3.21 Å", "own_bonds_Å": {"Ru1–P3": 2.24, "F2–P3": 1.58, "P3–F4": 1.58, "P3–F5": 1.58, "Ru1–P7": 2.24, "F6–P7": 1.58, "P7–F8": 1.58, "P7–F9": 1.58, "Ru1–P11": 2.24, "F10–P11": 1.58, "P11–F12": 1.58, "P11–F13": 1.58, "Ru1–P15": 2.25, "F14–P15": 1.57, "P15–F16": 1.57, "P15–F17": 1.57, "Ru1–P19": 2.26, "F18–P19": 1.57, "P19–F20": 1.57, "P19–F21": 1.57}, "bader_charge_e": -0.12, "bader_charges_e": {"Ru1": -0.04, "F2": -0.79, "P3": 2.33, "F4": -0.81, "F5": -0.81, "F6": -0.79, "P7": 2.33, "F8": -0.81, "F9": -0.81, "F10": -0.79, "P11": 2.36, "F12": -0.79, "F13": -0.79, "F14": -0.79, "P15": 2.42, "F16": -0.79, "F17": -0.8, "F18": -0.79, "P19": 2.43, "F20": -0.79, "F21": -0.8}, "work_function_eV": {"clean": 5.29, "with_it": 5.1}, "largest_move_of_a_slab_atom_Å": 0.01, "wavenumbers_cm-1": "4 7 13 16 17 17 23 33 37 39 41 46 48 68 71 72 80 81 168 169 176 178 195 199 207 209 210 212 213 217 298 310 312 325 343 346 348 351 362 366 385 391 392 472 479 481 485 508 770 790 799 802 803 806 813 818 822 832 860 866 869 873 904", "poses_and_their_eV_above_it_on_the_structures_mesh": [["no bond to the slab", 0.0], ["no bond to the slab", 0.02]], "structure_Å": "Ru1 0.00 0.00 5.00; F2 -0.02 3.31 5.09; P3 -0.01 2.06 4.11; F4 -1.22 2.54 3.21; F5 1.19 2.55 3.21; F6 -0.01 -3.31 5.09; P7 -0.01 -2.06 4.11; F8 -1.22 -2.54 3.21; F9 1.20 -2.54 3.21; F10 -0.72 -1.16 8.03; P11 0.00 0.00 7.24; F12 1.38 -0.04 8.02; F13 -0.66 1.20 8.03; F14 -3.02 -1.20 5.60; P15 -2.25 0.00 4.93; F16 -3.02 1.19 5.60; F17 -2.98 0.00 3.55; F18 3.04 -1.19 5.54; P19 2.26 0.00 4.89; F20 3.03 1.20 5.55; F21 2.96 0.01 3.49"}, "run_times": ["a search for a fragment's poses with the learned potential PET-MAD (121 atoms): 1,424 s on 16 vCPUs (AMD EPYC).", "relaxations with a learned potential, and not DFT (121 atoms): 29 s on one shared H100.", "rev-vdW-DF2 relaxation of a slab, 5 runs (100 to 121 atoms): 82 to 726 s each on 16 vCPUs (AMD EPYC).", "rev-vdW-DF2 single point on a slab, with a search for lower electronic states, 3 runs (100 to 121 atoms): 43 to 1,202 s each on 16 vCPUs (AMD EPYC).", "r²SCAN+rVV10 single point on a slab, with a search for lower electronic states, 2 runs (100 to 121 atoms): 330 to 509 s each on 16 vCPUs (AMD EPYC).", "optB88-vdW single point on a slab, with a search for lower electronic states, 2 runs (100 to 121 atoms): 94 to 182 s each on 16 vCPUs (AMD EPYC).", "RPBE single point on a slab, with a search for lower electronic states, 2 runs (100 to 121 atoms): 73 to 126 s each on 16 vCPUs (AMD EPYC).", "rev-vdW-DF2 force constants of an adsorbate by finite differences in the DFT code, 4 runs (121 atoms): 1,276 to 1,668 s each on 16 vCPUs (AMD EPYC)."]}